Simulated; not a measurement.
{"formula": "Na6W6O19(SeO3)2", "space_group": "C2", "property": "refractive index and optical absorption", "method": {"name": "r²SCAN by independent particles, moved to HSE06's gap, without excitons, local fields, phonons or spin–orbit coupling", "program": "dft", "known_error": "In our tests on 54 crystals with direct gaps over 1.2 eV, it missed the refractive index measured below the gap by 3% on average, while Abbe numbers were about a quarter too high, and absorption near the edge was often only half the measured."}, "notes": ["If p, d or f levels of W form a band edge, spin–orbit coupling mixes them, which can brighten a weak or forbidden transition, though not one that parity forbids, and can shrink the spread between polarisations.", "The onsets share the error of HSE06's gap. In our tests on 25 oxides of early transition metals to which it gave 2 to 4 eV, HSE06 missed the measured gap, mostly an edge of absorption, by 0.4 eV on average, and was usually too wide.", "Coordinates of k are in the reciprocal axes of the conventional cell.", "The remaining notes are on the crystal's structure and ground state.", "The gap in r²SCAN is typically 20 to 30% too narrow, by our tests.", "With spin–orbit coupling a gap in r²SCAN is usually too narrow, so it needn't be nearer the real one than the gap without."], "caution": "Some of these results are doubtful; see the notes after them.", "structure": {"cell": {"a": 42.282, "b": 7.267, "c": 6.753, "beta": 98.68}, "sites": [["Na", "4c", 0.037, 0.0014, 0.3175], ["Na", "4c", 0.0372, 0.5027, 0.2725], ["Na", "4c", 0.1157, 0.5021, 0.0087], ["Na", "4c", 0.1778, 0.5, 0.7589], ["Na", "4c", 0.1824, 0.2192, 0.2553], ["Na", "4c", 0.2484, 0.4442, 0.5503], ["W", "4c", 0.0454, 0.2522, 0.8035], ["W", "4c", 0.0452, 0.7527, 0.8033], ["W", "4c", 0.1078, 0.2551, 0.5283], ["W", "4c", 0.1081, 0.74, 0.5312], ["W", "4c", 0.1814, 0.0003, 0.7279], ["W", "4c", 0.2483, 0.7272, 0.969], ["Se", "4c", 0.1143, 0.0024, 0.0032], ["Se", "4c", 0.1892, 0.6422, 0.2688], ["O", "4c", 0.0054, 0.2991, 0.7242], ["O", "4c", 0.0052, 0.7058, 0.7251], ["O", "4c", 0.0441, 0.0023, 0.7055], ["O", "4c", 0.0475, 0.1991, 0.0569], ["O", "4c", 0.0476, 0.8055, 0.057], ["O", "4c", 0.0601, 0.5022, 0.8506], ["O", "4c", 0.065, 0.2962, 0.5283], ["O", "4c", 0.065, 0.7082, 0.5332], ["O", "4c", 0.1008, 0.1883, 0.8496], ["O", "4c", 0.1014, 0.8156, 0.8521], ["O", "4c", 0.1017, 0.0005, 0.4857], ["O", "4c", 0.112, 0.6864, 0.2877], ["O", "4c", 0.1138, 0.3096, 0.2877], ["O", "4c", 0.1193, 0.4992, 0.6438], ["O", "4c", 0.1522, 0.1875, 0.6405], ["O", "4c", 0.1514, 0.8141, 0.6404], ["O", "4c", 0.1541, 0.0097, 0.9985], ["O", "4c", 0.1729, 0.5006, 0.084], ["O", "4c", 0.1948, 0.4956, 0.4629], ["O", "4c", 0.2013, 0.003, 0.521], ["O", "4c", 0.2061, 0.8023, 0.8767], ["O", "4c", 0.2092, 0.1593, 0.8936], ["O", "4c", 0.23, 0.6708, 0.2366], ["O", "4c", 0.2398, 0.2471, 0.2677], ["O", "4c", 0.2408, 0.4644, 0.9255]], "relaxed_in": "r²SCAN", "starting_structure": "a measured one from the Crystallography Open Database"}, "values": {"refractive_index_at_long_wavelengths": 2.03, "electronic_permittivity": 4.12, "refractive_index_at_589_nm": 2.09, "refractive_index_at_589_nm_by_polarisation": {"at 11° from c": 2.05, "at 20° from a": 2.11, "along b": 2.12}, "birefringence_at_long_wavelengths": 0.053, "birefringence_at_589_nm": 0.072, "abbe_number": 22, "onset_of_direct_absorption_at_1_per_μm_eV": 3.71, "onset_above_band_gap_eV": 0.22, "onset_of_direct_absorption_at_10_per_μm_eV": 4.71, "direct_absorption_at_589_nm_per_μm": 0, "efficiency_of_an_ideal_solar_cell_0.5_μm_thick_by_direct_absorption_percent": 0.4}, "ground_state": {"method": "r²SCAN", "program": "dft", "energy_above_hull_meV_per_atom": 0, "magnetic_order": "none"}, "notes_on_the_results": {"notes": ["Every transition is moved up by 0.88 eV, which makes the least direct gap 3.51 eV, as in HSE06. That is also its band gap, to within 0.02 eV.", "The transition across r²SCAN's least direct gap, at the zone-boundary point k = (1, 0, −0.5), is forbidden or nearly so: its Kane energy 2|p|²/m is under 0.01 eV. The first transition at that point whose mean Kane energy is 1 eV or more lies 1.56 eV higher.", "Some polarisation reaches 1 per μm at 3.57 eV, but from 3.78 to 4.02 eV none does, and only at 4.06 eV do they all. The first polarisation lies along b and the last at 38° from c, 90° apart. In between, the strongest absorption falls back to 0.09 per μm, at 3.83 eV.", "Up to 11 eV, the mean ε₂, smoothed by 0.1 eV, has a peak of 5.5 at 6.8 eV.", "Spin–orbit coupling, which is left out, narrows the least direct gap by 0.12 eV, and may move the onsets by as much.", "A weaker band lies below the main absorption, and the onset at 1 per μm may be either's.", "The remaining notes are on the crystal's structure and ground state.", "The ground state's band edges weren't searched for again with spin–orbit coupling, so its gap with that may be too wide."]}, "run_times": {"this_property": ["HSE06 single point with band energies (78 atoms, 9 k-points, bands at 3 k-points): 2.4 min on 32 vCPUs (Intel Xeon).", "r²SCAN single point with independent-particle optics (78 atoms, 20 k-points, 603 bands, k·p interpolation between the k-points): 6.8 min on 16 vCPUs (Intel Xeon).", "r²SCAN single point with independent-particle optics (78 atoms, 20 k-points, 1 k-point for the optics, 179 empty bands): 2.6 min on 16 vCPUs (Intel Xeon).", "Together these used 3.8 vCPU-hours."]}}